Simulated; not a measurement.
{"formula": "Nb2CAs", "space_group": "P6_3/mmc", "property": "the thermal expansion, the Grüneisen parameter, and the volume and bulk modulus when warm", "method": {"name": "quasi-harmonic phonons, starting from the crystal as relaxed in r²SCAN", "program": "The DFT code; the learned potential PET-OMAD; the learned potential PET-MAD; the learned potential PET-OMat", "settings": {"functional": "r2SCAN", "axes": false}, "run_in": "r²SCAN", "by_quantity": ["bulk modulus: r²SCAN, Reuss's bound at 300 K", "Grüneisen parameter: r²SCAN, quasi-harmonic to first order, at 300 K", "heat capacity: r²SCAN, quasi-harmonic to first order, at constant pressure, with the electrons' part, if any, at 300 K", "linear thermal expansion: r²SCAN, quasi-harmonic to first order, at 300 K; a mean over directions", "mean linear thermal expansion: r²SCAN, quasi-harmonic to first order; a mean over directions"], "in_general": "Phonons at a few wavevectors are calculated with the crystal pulled and pushed, after relaxing it in the chosen functional. Grüneisen's relation gives the expansion, at the volume of 0 K. Further anharmonicity and magnetic disorder are left out. For 50 simple crystals at 300 K, PBEsol and r²SCAN were typically 5–10% off measurement, and one time in ten a quarter off (Adachi, 2009; Corruccini and Gniewek, 1961; others). The DFT code gives the forces and stresses. Our own scripts take the compliance and the phonons by finite differences, and sum over the modes. Learned potentials, on structures that they relaxed, usually guide the choice of wavevectors and swelling.", "caveats": ["Learned potentials only chose its wavevectors and screened its stability.", "This first-order formula was chosen here over the full quasi-harmonic one because it matched measured expansions better, and this crystal may have been among those compared."]}, "structure": {"cell": {"a": 3.344, "c": 11.877}, "sites": [["Nb", "4f", "1/3", "2/3", 0.5944], ["C", "2a", 0, 0, 0], ["As", "2c", "1/3", "2/3", 0.25]], "relaxed_in": "r²SCAN", "starting_structure": "a calculated one from the Materials Project"}, "values": {"mean_linear_thermal_expansion_at_300_K_by_r²SCAN_in_10⁻⁶/K": 6.2, "mean_linear_thermal_expansion_from_300_to_1000_K_by_r²SCAN_in_10⁻⁶/K": 7.0, "mean_Grüneisen_parameter_at_300_K_by_r²SCAN": 1.62, "thermal_pressure_coefficient_at_300_K_by_r²SCAN_in_MPa/K": 3.94, "Reuss_bulk_modulus_at_300_K_by_r²SCAN_in_GPa": "208.1 (and 214.3 at 0 K without vibrations)", "heat_capacity_at_constant_pressure_at_300_K_by_r²SCAN_in_J/(K·mol_of_atoms)": 21.3, "volume_at_300_K_with_vibrations_by_r²SCAN_in_Å³_per_atom": "14.49 (and 14.37 without them)", "mean_linear_thermal_expansion_at_300_K_in_the_full_quasi-harmonic_approximation_by_r²SCAN_in_10⁻⁶/K": 6.4, "share_of_the_positive_part_of_the_expansion_at_300_K_that_modes_with_a_negative_Grüneisen_parameter_cancel_by_r²SCAN_in_%": 0}, "notes_on_the_results": {"notes": ["Thermal expansion, quasi-harmonic to first order, in the DFT code with r²SCAN. The phonons are frozen waves at 2 special wavevectors, in supercells of up to 32 atoms, with the crystal pulled and pushed by up to 0.8%. The wavevectors were chosen by the learned potentials PET-OMAD and PET-MAD, which give 6.3 and 5.9 × 10⁻⁶/K for the mean coefficient, on structures that the potentials relaxed and DFT didn't. In our tests such a set typically missed a denser one's mean coefficient by 1%, and one time in ten by 4%.", "At 300 K the mean linear coefficient is 6.2 × 10⁻⁶/K. The mean coefficient is 3.1 at 100 K, 5.3 at 200 K, 6.7 at 400 K, 6.9 at 500 K, 7.2 at 700 K, 7.3 at 1000 K and 7.4 at 1300 K, and averages 7.0 from 300 to 1000 K. The modes and the stiffness are kept as at 0 K, so a real crystal's coefficient usually rises further when hot.", "At 300 K the coefficient is the mean Grüneisen parameter, 1.62, times the heat capacity, 2.43 J/(K cm³), over three times the bulk modulus, 210.8 GPa by Reuss's bound, all at the volume that zero-point motion gives at 0 K. The first two multiply to the thermal pressure coefficient, by which the pressure rises at fixed volume: 3.94 MPa/K. The full quasi-harmonic approximation, which lets the crystal soften as it swells and here, as a simplification, takes each frequency as a straight line in the strain, gives 6.4 × 10⁻⁶/K, which is no surer.", "The lowest third of the modes, at 150 cm⁻¹ on average and with 74% of their kinetic energy on Nb, have a Grüneisen parameter of 1.50, and add 2.2 × 10⁻⁶/K to the mean coefficient. For the middle third (216 cm⁻¹, 55% on Nb) those are 1.82 and 2.5, and for the highest (486 cm⁻¹, 72% on C) 1.56 and 1.5. In our test, a finer set of wavevectors typically moved such a parameter by under 0.1, but by up to 0.4, and a frequency by up to 6%. No mode at these wavevectors has a negative Grüneisen parameter.", "Zero-point motion changes the static crystal's volume by +0.44%, and warming to 300 K by a further +0.34%, which makes 14.49 Å³ per atom. That takes the bulk modulus from the static crystal's 214.3 GPa to 208.1. The heat capacity at 300 K is 21.2 J/(K·mol of atoms) at constant volume, and 21.3 at constant pressure. Of each, 0.2 is the electrons'.", "The calculated modes' frequencies follow, in cm⁻¹ at the volume of 0 K, with each one's Grüneisen parameter under an even pressure in brackets. At q = (1/4, 0, 1/2), which stands for 50.0% of the zone: 2 × 112 (1.54), 2 × 113 (1.11), 2 × 153 (1.27), 2 × 174 (1.77), 2 × 184 (1.84), 2 × 215 (1.62), 2 × 219 (1.66), 2 × 241 (2.35), 2 × 266 (1.85), 2 × 514 (1.22), 2 × 590 (1.56), 2 × 593 (1.51). At q = (1/4, 1/4, 1/2), which stands for 50.0% of the zone: 2 × 151 (1.07), 2 × 152 (1.58), 2 × 159 (1.80), 2 × 188 (1.26), 2 × 189 (1.65), 2 × 207 (1.86), 2 × 228 (1.97), 2 × 239 (2.24), 2 × 256 (1.81), 2 × 506 (1.25), 2 × 581 (1.54), 2 × 584 (1.54). Here q is in the reciprocal axes of the conventional cell.", "In DFT the crystal is stable at the wavevectors that were calculated, near the volume that zero-point motion gives it, and hasn't been tested elsewhere. The electrons are smeared by 0.25 eV, which can hide an instability that comes from states near the Fermi level. The crystal is stable throughout the zone in the learned potentials PET-OMAD, PET-MAD and PET-OMat, on structures that the potentials relaxed and DFT didn't. Left out are defects, melting and other changes of phase, and any anharmonicity beyond the modes' shift with strain."], "on_the_method": {"caveats": ["The wavevectors were chosen by the learned potentials PET-OMAD and PET-MAD, which give 6.3 and 5.9 × 10⁻⁶/K for the mean coefficient, on structures that the potentials relaxed and DFT didn't. In our tests such a set typically missed a denser one's mean coefficient by 1%, and one time in ten by 4%.", "For the middle third (216 cm⁻¹, 55% on Nb) those are 1.82 and 2.5, and for the highest (486 cm⁻¹, 72% on C) 1.56 and 1.5. In our test, a finer set of wavevectors typically moved such a parameter by under 0.1, but by up to 0.4, and a frequency by up to 6%."]}}, "run_times": {"this_calculation": ["The learned potential PET-OMAD, relaxation, and quasi-harmonic phonons in supercells (8-atom unit cell): 91 s on 4 vCPUs (AMD EPYC).", "The learned potential PET-MAD, relaxation, and quasi-harmonic phonons in supercells (8-atom unit cell): 2.0 min on 4 vCPUs (AMD EPYC).", "The learned potential PET-OMat, relaxation, and quasi-harmonic phonons in supercells (8-atom unit cell): 89 s on 4 vCPUs (AMD EPYC).", "r²SCAN single point, 10 runs (8 atoms, 1,125 k-points): 12 to 18 s each on 4 vCPUs (Intel Xeon), summing to 2.4 min.", "r²SCAN single point, 14 runs (32 atoms): from 26 s to 1.9 min (both of those: 60 k-points) on 16 vCPUs, summing to 14 min.", "Together these used 4.2 vCPU-hours."]}}